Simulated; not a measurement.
{"formula": "Y2IrPtAl4", "space_group": "Amm2", "property": "Bader charges", "method": {"name": "r²SCAN, with Bader's analysis of the density", "program": "our DFT code", "known_error": "In our tests on over 100 crystals, our DFT code's and VASP's mean charges of an element differed by 0.01 e in the median, and by about 0.3 e at most, in perchlorates, where our DFT code's match a calculation with all the electrons."}, "notes": ["Sites are numbered by element in the order of the structure's list, and are given only where an element's atoms differ by 0.05 e or more.", "A Bader charge is not an oxidation state: in a salt it's usually smaller, and in an alloy it also counts how the atoms share the space.", "Our own script averages the atoms' charges, and gives any maximum of the density on a bond between two like atoms of a non-metal or metalloid to those atoms.", "Electrons between the atoms, as in an electride, count as an atom's unless the density has a maximum there.", "The values leave out spin–orbit coupling."], "values": {"mean_charges_e": {"Y": 1.69, "Ir": -4.35, "Pt": -3.97, "Al": 1.24}, "charges_of_unlike_sites_e": {"Al1": 1.27, "Al2": 1.2}, "mean_basin_volumes_Å3": {"Y": 15.8, "Ir": 37.5, "Pt": 35.9, "Al": 11.9}}, "structure": {"cell": {"a": 7.044, "b": 4.185, "c": 10.356}, "sites": [["Y", "2a", 0, 0, 0], ["Y", "2b", 0.5, 0, 0.1308], ["Ir", "2a", 0, 0, 0.2784], ["Pt", "2b", 0.5, 0, 0.8505], ["Al", "4c", 0.1932, 0, 0.7201], ["Al", "4c", 0.3033, 0, 0.4102]], "relaxed_in": "r²SCAN", "starting_structure": "a calculated one from the Open Quantum Materials Database"}, "ground_state": {"method": "r²SCAN", "program": "our DFT code", "energy_above_hull_meV_per_atom": 29, "magnetic_order": "none"}, "run_times": {"this_property": ["Our DFT code, r²SCAN single point with Bader charges (8 atoms, 576 k-points): 31 s on 4 vCPUs (AMD EPYC)."]}}